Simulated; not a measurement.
{"formula": "CuGaSeS", "space_group": "Cc", "property": "surface energy and band edges", "of": {"face": "(0 1 0)", "termination": "GaSeS, with Cu at 0.14 Å beneath it as cut"}, "method": {"name": "r²SCAN on a slab, with HSE06 for the band edges that are marked so", "program": "dft", "known_error": "In our tests on ten faces, ionisation energies were on average 0.4 eV off in HSE06 and 0.8 in r²SCAN, and up to 1.1 and 1.7 too low (MgO), and seven faces' affinities 0.3 and 0.4 eV off on average, and up to 0.9 and 1.2; the surface energy is untested."}, "notes": ["The cut breaks 4.8 Cu–Se (2.43 Å) and 4.8 Ga–S (2.31 Å) bonds per nm², for the two new faces together.", "The slab is bare and stoichiometric. A learned potential (PET-OMat) chose its cut and starting positions, from which r²SCAN relaxed it, with its middle held. A reconstruction may have been missed.", "The remaining notes are on the crystal's structure and ground state.", "r²SCAN puts Cu's and Ag's filled d levels too high, so such a compound's gap is typically 0.6 to 1.1 eV too narrow, and can close."], "structure": {"cell": {"a": 7.725, "b": 7.727, "c": 6.614, "beta": 125.33}, "sites": [["Cu", "4a", 0, 0.1403, 0], ["Ga", "4a", 0.0201, 0.3806, 0.5007], ["Se", "4a", 0.1366, 0.1216, 0.7502], ["S", "4a", 0.139, 0.3764, 0.2509]], "relaxed_in": "r²SCAN", "starting_structure": "a calculated one from the Open Quantum Materials Database", "slab": {"atoms": 40, "thickness_A": 19.3, "surface_cell": {"a": 6.61, "b": 6.66, "gamma": 108.8}}}, "values": {"surface_energy_J_per_m2": 0.46, "ionisation_energy_eV": 5.16, "electron_affinity_eV": 4.25, "ionisation_energy_hse06_eV": 5.77, "electron_affinity_hse06_eV": 4.04, "gap_at_face_eV": 0.9, "tensile_surface_stress_averaged_over_directions_N_per_m": 0.5, "outer_atoms_move_out_from_slab_middle_A": {"S": 0.28, "Se": 0.05, "Ga": -0.55}}, "ground_state": {"method": "r²SCAN", "program": "dft", "energy_above_hull_meV_per_atom": 5, "magnetic_order": "none"}, "notes_on_the_results": {"notes": ["Another cut of this face gives 0.49 J/m²."]}, "run_times": {"this_property": ["The learned potential PET-OMat, first guess at the structure, which DFT may not use (8 atoms): 7 s on 4 vCPUs (Intel Xeon).", "The learned potential PET-OMat, screening and relaxations of candidate slabs, 3 runs (at most 128 atoms): from 55 s (1 face) to 4.8 min (14 faces) on 16 vCPUs (AMD EPYC), summing to 6.8 min.", "r²SCAN relaxation in a fixed cell, 10 runs (cell with vacuum): from 19 s (24 atoms, 20 k-points, 4 steps) to 88 s (40 atoms, 20 k-points, 5 steps) on 16 vCPUs, summing to 7.1 min.", "r²SCAN single point, 13 runs (cell with vacuum): from 18 s (24 atoms, 25 k-points) to 92 s (40 atoms, 30 k-points) on 16 vCPUs, summing to 7.9 min.", "r²SCAN single point, 8 runs: from 29 s (24 atoms, 9 k-points, cell with vacuum) to 73 s (8 atoms, 210 k-points) on 4 vCPUs (Intel Xeon), summing to 6.7 min.", "r²SCAN single point with band energies, 5 runs (40 atoms, cell with vacuum): from 55 s (25 k-points, bands at 20 k-points) to 1.9 min (30 k-points, bands at 29 k-points) on 16 vCPUs, summing to 6.6 min.", "r²SCAN single point with band energies, 2 runs (8 atoms, bands at 1 k-point): 18 s (100 k-points) and 20 s (128 k-points) on 4 vCPUs (Intel Xeon).", "HSE06 single point (8 atoms, 100 k-points): 23 s on 16 vCPUs (AMD EPYC).", "HSE06 single point, 5 runs (24 atoms, 9 k-points, cell with vacuum): 36 to 49 s each on 16 vCPUs (AMD EPYC), summing to 3.5 min.", "Together these used 9.1 vCPU-hours.", "These runs were for 5 cuts of its faces together."]}}